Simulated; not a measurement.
{"formula": "CaPd5Si", "space_group": "P4/mmm", "property": "Bader charges", "method": {"name": "r²SCAN, with Bader's analysis of the density", "program": "our DFT code", "known_error": "In our tests on over 100 crystals, our DFT code's and VASP's mean charges of an element differed by 0.01 e in the median, and by about 0.3 e at most, in perchlorates, where our DFT code's match a calculation with all the electrons."}, "notes": ["Sites are numbered by element in the order of the structure's list, and are given only where an element's atoms differ by 0.05 e or more.", "A Bader charge is not an oxidation state: in a salt it's usually smaller, and in an alloy it also counts how the atoms share the space.", "Our own script averages the atoms' charges, and gives any maximum of the density on a bond between two like atoms of a non-metal or metalloid to those atoms.", "Electrons between the atoms, as in an electride, count as an atom's unless the density has a maximum there."], "values": {"mean_charges_e": {"Ca": 1.33, "Pd": -0.47, "Si": 1.0}, "charges_of_unlike_sites_e": {"Pd1": -0.53, "Pd2": -0.45}, "mean_basin_volumes_Å3": {"Ca": 11.4, "Pd": 18.5, "Si": 10.0}}, "structure": {"cell": {"a": 4.001, "c": 7.124}, "sites": [["Ca", "1a", 0, 0, 0], ["Pd", "1c", 0.5, 0.5, 0], ["Pd", "4i", 0, 0.5, 0.304], ["Si", "1d", 0.5, 0.5, 0.5]], "relaxed_in": "r²SCAN", "starting_structure": "a calculated one from the Alexandria database"}, "ground_state": {"method": "r²SCAN", "program": "our DFT code", "energy_above_hull_meV_per_atom": 47, "magnetic_order": "none"}, "run_times": {"this_property": ["Our DFT code, r²SCAN single point with Bader charges (7 atoms, 720 k-points): 16 s on 4 vCPUs (AMD EPYC)."]}}